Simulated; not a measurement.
{"formula": "W3FeB4", "space_group": "Pmm2", "property": "electric field gradients and quadrupole couplings", "method": {"name": "r²SCAN", "program": "dft", "known_error": "In our tests on 74 crystals, none a known magnet or with a U, 83 quadrupole couplings lay typically 10% from the measured ones, but small ones can be far off, and in four salts with nearly degenerate d orbitals Fe's Mössbauer splittings were mostly 1.6 to 3 times too large."}, "notes": ["The gradients are for atoms at rest. Vzz is the tensor's principal value of largest size. A coupling is the size of eQVzz/h, for the isotope's tabulated quadrupole moment Q (Stone, IAEA, INDC(NDS)-0833, 2021). A site's number counts its element's sites in the structure's order.", "Spin–orbit coupling is left out, which can move the gradients at and beside W. In our tests it moved some heavy elements' by next to nothing, and Bi's in Bi₂Se₃ by over half.", "We haven't compared a gradient at W1, W2 and W3 with measurement, so the known error doesn't cover it.", "The gradients are those of the magnetic state, whose order, uneven filling of the orbitals or slight distortion can give a site a gradient or an asymmetry that the structure's symmetry forbids. Where it makes a site's atoms differ, the largest is given. An NQR line leaves out the hyperfine field of that order, which would split it.", "The remaining notes are on the crystal's structure and ground state.", "r²SCAN puts the magnetic metals Cr, Fe and Co too low in energy beside many of their compounds, so one that has been made can seem unstable, most of all where that element is among its competing phases.", "r²SCAN can give a metal moments that are too large, or that the real one lacks, and can choose the wrong order."], "caution": "Some of these results are doubtful; see the notes after them.", "structure": {"cell": {"a": 3.057, "b": 3.142, "c": 8.255}, "sites": [["W", "1a", 0, 0, 0], ["W", "1b", 0, 0.5, 0.4883], ["W", "1c", 0.5, 0, 0.7021], ["Fe", "1d", 0.5, 0.5, 0.209], ["B", "1a", 0, 0, 0.2765], ["B", "1b", 0, 0.5, 0.792], ["B", "1c", 0.5, 0, 0.3999], ["B", "1d", 0.5, 0.5, 0.9176]], "relaxed_in": "r²SCAN", "starting_structure": "a guess, made by putting other elements into another crystal's structure, and relaxing or resizing it with learned potentials"}, "values": {"sites": {"W1": {"Vzz_1e21_V_per_m2": -12.2, "asymmetry": 0.49}, "W2": {"Vzz_1e21_V_per_m2": 6.02, "asymmetry": 0.55}, "W3": {"Vzz_1e21_V_per_m2": 5.72, "asymmetry": 0.33}, "Fe": {"Vzz_1e21_V_per_m2": 3.62, "asymmetry": 0.5}, "B1": {"Vzz_1e21_V_per_m2": -0.48, "asymmetry": 0.17, "Vzz_axis": "along c", "isotope": "11B", "quadrupole_coupling_size_MHz": 0.475, "highest_NQR_line_MHz": 0.239}, "B2": {"Vzz_1e21_V_per_m2": -0.4, "asymmetry": 0.03, "Vzz_axis": "along b", "isotope": "11B", "quadrupole_coupling_size_MHz": 0.389, "highest_NQR_line_MHz": 0.195}, "B3": {"Vzz_1e21_V_per_m2": 0.29, "asymmetry": 0.15, "Vzz_axis": "along c", "isotope": "11B", "quadrupole_coupling_size_MHz": 0.285, "highest_NQR_line_MHz": 0.143}, "B4": {"Vzz_1e21_V_per_m2": 0.36, "asymmetry": 0.89, "Vzz_axis": "along c", "isotope": "11B", "quadrupole_coupling_size_MHz": 0.356, "highest_NQR_line_MHz": 0.2}}}, "ground_state": {"method": "r²SCAN", "program": "dft", "energy_above_hull_meV_per_atom": 48, "magnetic_order": "antiferromagnetic"}, "notes_on_the_results": {"notes": ["By Löwdin's projections, B1's p orbital along the axis of Vzz holds 0.98 electrons, and the two across it 0.90 each on average; B2's p orbital along the axis of Vzz holds 0.95 electrons, and the two across it 0.87 each on average; B4's p orbital along the axis of Vzz holds 0.91 electrons, and the two across it 0.90 each on average. These counts move charge from anions to cations, so they compare only between sites with like neighbours, and to about 0.03 electron. In our tests an imbalance of under 0.2 electron followed the gradient poorly.", "At W1, W2, W3 and Fe, a coarser mesh of k-points may change the gradient by up to a quarter, or by 0.04 × 10²¹ V/m² where it is small.", "Where the asymmetry is near 1, Vzz's sign and axis say little."]}, "run_times": {"this_property": ["r²SCAN single point with electric field gradients, 2 runs (16 atoms, spin-polarised): 39 s (512 k-points) and 64 s (1,152 k-points) on 16 vCPUs (AMD EPYC).", "r²SCAN single point (16 atoms, 512 k-points, spin-polarised): 42 s on 16 vCPUs (AMD EPYC).", "Together these used 39 vCPU-minutes."]}}